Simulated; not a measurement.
{"formula": "Y2Ti4Ga3C3", "space_group": "C2/c", "property": "plasma frequency and Fermi velocity", "method": {"name": "r²SCAN", "program": "The DFT code and BoltzTraP2 26.3.1", "known_error": "In our tests on 28 metals, its plasma frequencies missed the measured ones by 13% in the median and were mostly too high, most of all in the magnets Fe and FeSn, at 1.7 and 2.6 times the measured."}, "notes": ["BoltzTraP2 interpolated the bands from 3383 irreducible k-points. The sums over the Fermi surface are at 300 K, without spin–orbit coupling. The plasma frequency is Drude's, unscreened. All electrons are taken to have one mean free path λ, which isn't calculated. Correlations that make electrons heavier are left out."], "values": {"plasma_frequency_eV": 2.58, "rms_fermi_velocity_1e5_m_per_s": 3.35, "resistivity_times_mean_free_path_1e-16_ohm_m2": 25.5, "lowest_plasma_frequency_eV": 1.47, "highest_plasma_frequency_eV": 3.05, "resistivity_times_mean_free_path_along_best_axis_1e-16_ohm_m2": 18.2, "resistivity_times_mean_free_path_along_worst_axis_1e-16_ohm_m2": 74.3}, "structure": {"cell": {"a": 9.577, "b": 5.539, "c": 14.081, "beta": 103.35}, "sites": [["Y", "8f", 0.0419, 0.0816, 0.8834], ["Ti", "8f", 0.1095, 0.4084, 0.0786], ["Ti", "8f", 0.2277, 0.4201, 0.4214], ["Ga", "4e", 0, 0.4301, 0.25], ["Ga", "8f", 0.2434, 0.1586, 0.2505], ["C", "4c", 0.25, 0.25, 0], ["C", "8f", 0.0881, 0.2643, 0.5001]], "relaxed_in": "r²SCAN", "starting_structure": "a calculated one from the Open Quantum Materials Database"}, "ground_state": {"method": "r²SCAN", "program": "dft", "energy_above_hull_meV_per_atom": 58, "magnetic_order": "none"}, "notes_on_the_results": {"notes": ["The plasma frequency is 3.05 eV at 2° from a, 2.91 along b and 1.47 at 2° from the normal to the ab plane, with a root mean square of 2.58. On their own k-mesh, these sums have 0.34 states per eV and atom at the Fermi level.", "The resistivity times λ is 18.2 × 10⁻¹⁶ Ω m² along a, 20.2 along b and 74.3 normal to the ab plane, with a harmonic mean of 25.5."]}, "run_times": {"this_property": ["r²SCAN single point with band energies, 13 runs (24 atoms, 144 k-points): from 31 s (bands at 64 k-points) to 2.6 min (bands at 320 k-points) on 16 vCPUs (Intel Xeon), summing to 20 min.", "BoltzTraP2, band interpolation and Boltzmann transport, 4 runs (24 atoms, 8 bands): from 2 s (64 irreducible k-points) to 7 s (1,214 irreducible k-points) on 4 vCPUs (AMD EPYC), summing to 15 s.", "BoltzTraP2, band interpolation and Boltzmann transport (24 atoms, 8 bands, 3,383 irreducible k-points): 25 s on 32 vCPUs (AMD EPYC).", "Together these used 5.7 vCPU-hours."]}}